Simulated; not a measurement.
{"formula": "CaYBiSe4", "space_group": "P2/m", "property": "band gap", "method": {"name": "HSE06, without phonons or spin–orbit coupling, but for the values that name the coupling", "program": "dft", "known_error": "In our tests on 150 semiconductors to which it gave 1 to 4 eV, HSE06 missed the measured gap by 0.3 eV on average, and was up to about 1 eV too narrow in ionic ones."}, "notes": ["The change that spin–orbit coupling makes to the gap is from HSE06 made self-consistent with it.", "In our tests on 16 gaps under 4 eV, HSE06 with the coupling was 0.2 eV narrower than measured on average, and it can be 1 eV narrower in an ionic crystal.", "Coordinates of k are in the reciprocal axes of the conventional cell."], "structure": {"cell": {"a": 7.087, "b": 4.145, "c": 7.121, "beta": 108.45}, "sites": [["Ca", "1a", 0, 0, 0], ["Y", "1g", 0.5, 0, 0.5], ["Bi", "1f", 0, 0.5, 0.5], ["Se", "2m", 0.2541, 0, 0.7457], ["Se", "2n", 0.262, 0.5, 0.2529]], "relaxed_in": "r²SCAN+rVV10", "starting_structure": "a calculated one, made by putting other elements into a structure from the Materials Project or the Crystallography Open Database and relaxing it with the learned potential PET-OMat"}, "values": {"band_gap_eV": 1.68, "gap_type": "indirect", "valence_top_at": "zone-boundary point k = (0, 0.5, 0)", "conduction_bottom_at": "Γ", "least_direct_gap_eV": 2.01, "least_direct_gap_at": "zone-boundary point k = (0.5, 0, −0.5)", "band_gap_with_spin_orbit_eV": 1.63, "least_direct_gap_with_spin_orbit_eV": 1.95}, "ground_state": {"method": "r²SCAN+rVV10", "program": "dft", "energy_above_hull_meV_per_atom": 26, "band_gap_eV": 1.29, "band_gap_with_spin_orbit_eV": 1.25, "magnetic_order": "none"}, "run_times": {"this_property": ["HSE06 single point with band energies (7 atoms, 80 k-points, bands at 3 k-points): 28 s on 16 vCPUs (AMD EPYC).", "HSE06 single point (7 atoms, 16 k-points): 8 s on 16 vCPUs (AMD EPYC).", "HSE06+SOC single point (7 atoms, 16 k-points): 43 s on 16 vCPUs (AMD EPYC).", "Together these used 21 vCPU-minutes."]}}